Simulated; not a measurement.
{"formula": "EuInAs", "space_group": "P4/nmm", "property": "magnetic ground state among collinear orders", "method": {"name": "r²SCAN+rVV10", "program": "dft", "known_error": "On compounds whose moments are Eu's in our tests, it told rightly whether a magnet has a net moment or is an antiferromagnet in 40 of 65, gave a net moment to 25 of the 51 antiferromagnets, and gave moments to all 6 that have no magnetic order. Its competing phases and elements may have used any of our builds. Put on one zero, their energies agreed within 0.13 meV per atom in nine of ten, but about one magnetic run in fifty ended in another state."}, "notes": ["The moments are spins alone, and a site's is that within a sphere whose radius is about 0.4 of its atom's shortest bond.", "r²SCAN puts Eu's filled 4f levels too high, which narrows the gap of a compound of divalent Eu or closes it, and its volume can be 5% too small. It also binds trivalent Eu too weakly, by about 0.6 eV for each Eu atom beyond its usual error, in our test against measurement."], "caution": "Some of these results are doubtful; see the notes after them.", "structure": {"origin_choice": 2, "cell": {"a": 4.267, "c": 9.014}, "sites": [["Eu", "2c", 0.25, 0.25, 0.1684], ["In", "2c", 0.25, 0.25, 0.5503], ["As", "2c", 0.25, 0.25, 0.8381]], "relaxed_in": "r²SCAN+rVV10", "starting_structure": "a calculated one, made by putting other elements into a structure from the Materials Project or the Crystallography Open Database and relaxing it with the learned potential PET-OMat"}, "values": {"magnetic_order": "antiferromagnetic", "kind_of_order_is_decided_in_this_method": false, "net_moment_μB_per_formula_unit": 0.0, "site_moments_μB": {"Eu": [6.64, -6.64], "As": [0.08, -0.08]}, "list_of_orders": [{"order": "the ground state's order (spins opposed in none of the Eu–Eu pairs at 4.26 Å, none at 4.28 Å and all at 6.70 Å)", "energy_meV_per_magnetic_atom": -4.9}, {"order": "spins opposed in half of the Eu–Eu pairs at 4.26 Å, half at 4.28 Å and half at 6.70 Å", "energy_meV_per_magnetic_atom": -4.4}, {"order": "parallel spins", "energy_meV_per_magnetic_atom": 0}, {"order": "spins opposed in none of the Eu–Eu pairs at 4.26 Å, all at 4.28 Å and all at 6.70 Å", "energy_meV_per_magnetic_atom": 0.6}, {"order": "spins opposed in all of the Eu–Eu pairs at 4.26 Å, half at 4.28 Å and half at 6.70 Å", "energy_meV_per_magnetic_atom": 11.6}]}, "ground_state": {"method": "r²SCAN+rVV10", "program": "dft", "energy_above_hull_meV_per_atom": 0}, "notes_on_the_results": {"notes": ["By their coarse meshes of k-points, the list's energies can be several meV off.", "The magnetic order is undecided, since the lowest states are too close to rank with confidence. One of them has a net moment of 6.6 μB per formula unit, and the values are for another. Spins are parallel out to 6.03 Å, and opposed in all of the Eu–Eu pairs at 6.70 Å and in none at 7.40 Å. The spins form (001) layers 3.0 to 6.0 Å apart, two up and two down.", "This is the lowest state found from six collinear starts. The list's distances and energies, per Eu, are from rougher runs with fewer k-points, on the structure relaxed from parallel spins. With the two compared states relaxed and with the full k-points, this state lies 3.2 meV per Eu below parallel spins. The list leaves out further states, from +1.3 up.", "r²SCAN+rVV10 can choose the wrong magnetic order in a metal."]}}